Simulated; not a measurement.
{"formula": "CuPtPS2", "space_group": "Cmc2_1", "property": "Pockels effect", "method": {"name": "r²SCAN perturbation theory for χ⁽²⁾, the Raman tensors, the Born charges and the vibrations at Γ, in a clamped cell at 0 K and at low optical frequency", "program": "The DFT code, with our own scripts for combining those by Veithen, Gonze and Ghosez's formula", "known_error": "The error of these figures isn't known, since our tests against measurement counted no such run."}, "notes": ["Copper's filled 3d levels lie too high in r²SCAN, which often makes the gap far too narrow, so the electrons' response may be several times too large.", "The values leave out spin–orbit coupling.", "The remaining notes are on the crystal's structure and ground state.", "r²SCAN puts Cu's and Ag's filled d levels too high, so such a compound's gap is typically 0.6 to 1.1 eV too narrow, and can close."], "caution": "Some of these results are doubtful; see the notes after them.", "structure": {"cell": {"a": 3.684, "b": 15.705, "c": 5.734}, "sites": [["Cu", "4a", 0, 0.0501, 0], ["Pt", "4a", 0, 0.3177, 0.017], ["P", "4a", 0, 0.2685, 0.4093], ["S", "4a", 0, 0.0846, 0.621], ["S", "4a", 0, 0.3784, 0.628]], "relaxed_in": "r²SCAN", "starting_structure": "a calculated one, made by putting other elements into a structure from the Materials Project or the Crystallography Open Database and relaxing it with the learned potential PET-OMat"}, "values": {"largest_r_pm_per_V": null, "largest_n3r_pm_per_V": null, "largest_n3r_over_the_permittivity_along_the_field_pm_per_V": null}, "ground_state": {"method": "r²SCAN", "program": "dft", "energy_above_hull_meV_per_atom": 0, "magnetic_order": "none"}, "notes_on_the_results": {"notes": ["This run failed a check, so its figures are only in these notes, as calculated, and aren't given as values. In r²SCAN the gap is only 0.13 eV, under our limit of 0.3 eV, below which a response of third order may be far off. In r²SCAN the least direct gap is only 0.69 eV, under our limit of 0.7 eV, below which a response of third order depends strongly on the gap, and may not be converged.", "The electrons' response keeps r²SCAN's own gap, which is about 0.2 eV on its k-mesh, though a mesh can miss the band edges. The cell is clamped, as above its acoustic resonances, so the part that a piezoelectric strain adds is left out.", "r in pm/V, with its electrons' and its ions' parts in brackets, and x, y and z along a, b and c: r₃₃ = +4.14 (+4.42, −0.28), r₄₂ = −2.12 (−1.69, −0.43), r₂₃ = −1.77 (−1.83, +0.05), r₁₃ = −0.43 (−0.37, −0.06), r₅₁ = −0.23 (−0.38, +0.15), and symmetry gives the rest.", "The largest coefficient for any polarisation of the light and direction of the field is 4.14 pm/V, for light polarised along c and a field along c. The clamped permittivity along that field is 20.2.", "Of that coefficient, taken as positive, the electrons give +4.42 pm/V and the ions −0.28. The ions' largest parts come from the vibrations at 377 cm⁻¹ (−0.38 pm/V, with its kinetic energy 78% on P and 15% on S), 455 cm⁻¹ (−0.24 pm/V, with 57% on P and 42% on S) and 263 cm⁻¹ (+0.20 pm/V, with 54% on S, 34% on P and 12% on Pt).", "The electrons' refractive index n at low frequency is 4.277 for light polarised along a, 4.069 along b and 4.230 along c. A field E changes the refractive index n by −n³rE/2.", "The product n³r reaches 313 pm/V, for about the same light and field as r.", "The ratio of n³r to the clamped permittivity along the field reaches 15.5 pm/V, for about the same light and field as r."]}, "run_times": {"this_property": ["r²SCAN DFPT Raman tensors and χ⁽²⁾ with their ground state (10 atoms, 48 k-points, 750-point k-mesh for the density and further k-points of its own for the field's response): 13 min on 16 vCPUs (AMD EPYC).", "r²SCAN DFPT Γ-point phonons, permittivity and Born charges with their ground state (10 atoms, 240 k-points, 1,080-point k-mesh for the density and further k-points of its own for the field's response): 2.1 min on 16 vCPUs (AMD EPYC).", "Together these used 4.0 vCPU-hours."]}}